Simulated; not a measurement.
{"formula": "CrSb2", "space_group": "Pnnm", "property": "sound speeds, the Debye temperature, and rough estimates of the thermal conductivity", "method": {"name": "Christoffel's equation for sound, starting from the crystal as relaxed in r²SCAN+rVV10", "program": "dft", "run_in": "r²SCAN+rVV10", "by_quantity": ["Debye temperature, longitudinal speed of sound, transverse speed of sound: r²SCAN+rVV10, from the elastic constants"], "in_general": "The elastic constants, from strained cells in the ground state's own method, give the speeds and the Debye temperature. Cahill's model gives the conductivity of a glass, and Slack's formula a rough one for the crystal, with no scattering calculated and the anharmonicity guessed from Poisson's ratio. In our test on 51 measured crystals, with r²SCAN's elastic constants, Slack's was typically off by a factor of 2.6, either way. The ground state's own program gives the stresses. Our own scripts fit the elastic constants to them, and apply the published formulas."}, "values": {"longitudinal_sound_speed_of_a_polycrystal_in_km/s": 4.36, "shear_sound_speed_of_a_polycrystal_in_km/s": 2.6, "Debye_mean_of_the_sound_speeds_in_km/s": 2.86, "highest_sound_speed_in_any_direction_in_km/s": 4.73, "lowest_sound_speed_in_any_direction_in_km/s": 2.08, "acoustic_impedance_of_a_polycrystal_in_MRayl": 30.9, "Debye_temperature_from_the_elastic_constants_in_K": 299, "least_lattice_thermal_conductivity_at_300_K_by_Cahill's_model_in_W/(m_K)": 0.62, "lattice_thermal_conductivity_at_300_K_by_Slack's_formula_in_W/(m_K)": null}, "structure": {"cell": {"a": 6.056, "b": 6.917, "c": 3.303}, "sites": [["Cr", "2a", 0, 0, 0], ["Sb", "4g", 0.1771, 0.3644, 0]], "relaxed_in": "r²SCAN+rVV10", "starting_structure": "a measured one from the Crystallography Open Database"}, "notes_on_the_results": {"notes": ["Sound, from the elastic constants by the DFT code's r²SCAN+rVV10: in a polycrystal 4.36 km/s lengthwise and 2.60 in shear, from a bulk modulus of 70.9 GPa, a shear modulus of 47.9 GPa and a density of 7.09 g/cm³. Its acoustic impedance is 30.9 MRayl.", "The three waves' speeds in km/s are 4.33, 3.05 and 2.78 along a; 4.63, 3.05 and 2.08 along b; 4.16, 2.78 and 2.08 along c. Over all directions they range from 2.08 to 4.73.", "Debye temperature: 299 K, from a mean speed of 2.86 km/s, which is over the single crystal's directions and weights the slowest waves most.", "Cahill's model gives 0.62 W/(m K) at 300 K for the conductivity that its lattice would have as a glass, which is roughly the least that it could have.", "In r²SCAN+rVV10 it is a metal, whose electrons carry and scatter heat, so Slack's estimate is left out."]}, "run_times": {"this_calculation": ["r²SCAN+rVV10 relaxation in a fixed cell for the elastic constants, 9 runs (12 atoms, 504 k-points, spin-polarised): from 98 s (3 steps) to 11 min (4 steps) on 16 vCPUs, summing to 37 min."]}}